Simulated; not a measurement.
{"formula": "Li2VO2(PO4)", "space_group": "Pna2_1", "property": "electronic permittivity and Born charges", "method": {"name": "HSE06 perturbation theory, with the ions held, on the structure from r²SCAN", "program": "dft", "known_error": "In our tests of HSE06 on 19 crystals without moments, the electronic permittivity was typically 2% from the measured one, and at worst 35% too low."}, "notes": ["The indices and the reflectance, at normal incidence, hold well below the gap and above the vibrations, and the polarisability is by Clausius and Mossotti's relation. A single permittivity is a mean over directions, and the single index and the reflectance follow from the mean electronic permittivity. The principal indices are listed lowest first, and the birefringence is their spread.", "Tensors have x along a and y in the plane of a and b, and a Born tensor is that of the atom at its site's listed position, with a row for each direction of the field. An element's sites are numbered in the structure's order.", "The structure's stability wasn't tested in HSE06.", "The remaining notes are on the crystal's structure and ground state.", "In a chromate or an alkali metal's vanadate, the gap in r²SCAN can be too wide, as four were by 15 to 23% in our tests."], "structure": {"cell": {"a": 10.295, "b": 4.63, "c": 8.52}, "sites": [["Li", "4a", 0.0885, 0.0262, 0], ["Li", "4a", 0.1317, 0.5343, 0.2976], ["V", "4a", 0.1094, 0.481, 0.6792], ["P", "4a", 0.2181, 0.0827, 0.4809], ["O", "4a", 0.0121, 0.2992, 0.1501], ["O", "4a", 0.0489, 0.2564, 0.8064], ["O", "4a", 0.0817, 0.232, 0.4894], ["O", "4a", 0.2125, 0.7361, 0.1182], ["O", "4a", 0.215, 0.757, 0.49], ["O", "4a", 0.221, 0.6876, 0.8236]], "relaxed_in": "r²SCAN", "starting_structure": "a calculated one from the Materials Project"}, "values": {"electronic_permittivity": 3.12, "refractive_index": 1.77, "principal_refractive_indices": [1.724, 1.786, 1.787], "birefringence": 0.063, "reflectance_below_the_gap": 0.077, "electronic_polarisability_Å3_per_formula_unit": 10.0, "electronic_permittivity_tensor": [[2.97, 0, 0], [0, 3.19, 0], [0, 0, 3.19]], "born_charges_e": [{"site": "Li1", "mean": 1.27, "tensor": [[1.29, -0.08, -0.23], [-0.03, 1.35, 0], [-0.07, -0.06, 1.17]]}, {"site": "Li2", "mean": 1.11, "tensor": [[1.29, 0.04, 0.18], [0.07, 0.91, -0.12], [0.08, -0.16, 1.13]]}, {"site": "V", "mean": 3.85, "tensor": [[3.28, -0.21, 0.15], [0.01, 4.15, -0.2], [0.39, 0.09, 4.1]]}, {"site": "P", "mean": 3.55, "tensor": [[2.96, 0.07, -0.72], [-0.24, 3.81, 0.69], [-0.95, -0.08, 3.89]]}, {"site": "O1", "mean": -1.41, "tensor": [[-1.82, 0.79, 0.32], [0.88, -1.55, -0.26], [0.42, -0.34, -0.85]]}, {"site": "O2", "mean": -1.37, "tensor": [[-0.91, -0.33, 0.45], [-0.48, -1.49, 0.74], [0.45, 0.78, -1.71]]}, {"site": "O3", "mean": -1.7, "tensor": [[-1.63, 0.35, 0.08], [0.27, -1.7, -0.58], [0.31, -0.66, -1.77]]}, {"site": "O4", "mean": -1.67, "tensor": [[-1.7, -0.21, -0.01], [-0.16, -1.61, -0.49], [0.05, -0.38, -1.7]]}, {"site": "O5", "mean": -1.74, "tensor": [[-1.14, -0.21, 0.17], [-0.36, -2.55, 0.23], [0.3, 0.32, -1.52]]}, {"site": "O6", "mean": -1.9, "tensor": [[-1.62, -0.24, -1.15], [-0.47, -1.33, -0.43], [-1.26, -0.11, -2.74]]}]}, "ground_state": {"method": "r²SCAN", "program": "dft", "energy_above_hull_meV_per_atom": 4, "magnetic_order": "none"}, "run_times": {"this_property": ["HSE06 single point (40 atoms, 8 k-points): 40 s on 16 vCPUs (Intel Xeon).", "HSE06 DFPT permittivity and Born charges with their ground state (40 atoms, 8 k-points, further k-points of its own for the field's response): 3.6 min on 16 vCPUs (Intel Xeon).", "Together these used 69 vCPU-minutes."]}}